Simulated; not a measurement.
{"property": "XPS core-level shifts at a defect", "host": "SiGe, ordered as zinc blende (the real alloy is random)", "formula": "SiGe", "space_group": "F-43m", "defect": "an interstitial Cu", "symbol": "Cu_i(+1)", "charge": 1, "series": ["Core-level shifts of the host's atoms around an interstitial guest in SiGe, ordered as zinc blende (the real alloy is random)"], "method": "Every value is calculated by DFT, and not measured, in the plane-wave PAW program VASP 6.6.1. The cell has 216 sites, on a lattice from r²SCAN in our DFT code, with one mean-value k-point, a cutoff of 410 eV, a finer grid for the density than usual and the PAW files Cu, Ge_GW and Si_GW. The Ge that gets a hole has Ge_d_GW instead, whose d shell is in the valence, both with the hole and without, but not in the relaxation or the table of atoms. The start is the lowest state of this charge in an earlier search of many sites, shapes and spins, in r²SCAN and HSE06. Its relaxation is in the meta-GGA r²SCAN, as a closed shell. That state's bonds, charges and core levels are used to choose at most three atoms, within 5.5 Å of the defect. On that structure, r²SCAN, the screened hybrid HSE06 and the GGA PBEsol give each one's binding energy as the difference of two total energies (ΔSCF), without and with a whole core hole. Its electron leaves the cell, the valence electrons relax, and the atoms and the other core electrons are held. The hole has no spin, and there is no spin–orbit coupling. Such an energy holds a constant of the PAW file, so only its shift is given, from a reference in the same supercell. Our own code aligns each cell with the perfect one by its far atoms' core levels, and takes out the potential of a charged defect's images, as Kumagai and Oba's point charges (Phys. Rev. B 89, 195205) in the crystal's calculated static permittivity. Bader charges are from critic2, with the smooth valence density summed in the whole density's basins, so they can differ from all-electron ones. The warm-ups start from neutral atoms' density, which in a charged cell draws a harmless warning from VASP's mixer (BRMIX).", "definitions": "A positive shift is to a higher binding energy. It's that between two peaks of one sample, with one Fermi level, in the limit of few defects. A defect that moves the Fermi level also moves all the peaks together, which isn't counted. A charged defect's own potential is counted, with no screening by free carriers or by a nearby defect of the other sign. The initial-state part is from the Kohn–Sham core level in the ground state, and the screening part is the rest, which is negative where the electrons screen the hole better than at the reference. The final state is the one that an SCF with a closed shell reached, and there are no satellites, widths or intensities. Few atoms lie beside a dilute defect, so a shift doesn't show that its peak could be seen. A small v is a vacancy.", "lab_check": "This method missed its lab check, whose mark was a mean miss of 25%. On 36 shifts of a host's atom with one or two known bonds changed, r²SCAN's mean miss was 0.63 eV, or 56% of the measured shifts' mean size (59% in HSE06 and 52% in PBEsol). Of the 34 that were measured at 0.3 eV or more, it gave 33 the right sign and 1 almost no shift, but it gave the smaller shift of Si–H in silicon the wrong sign. All are lines of O, C, Si, Ge or As, so no metal's line was checked, and none was measured at a lone defect in a bulk crystal. They are of the same bond at a surface, at an interface or in a film, where its strain, screening and charge differ. Our shift was too large in 13 of the 14 where our defect was charged (mostly O–H), and too small in 15 of the 22 where it was neutral. On 6 shifts between two forms of a guest, mostly in heavily doped or implanted samples, r²SCAN's mean miss was 2.55 eV (89%), with every sign right. Most of that miss is from two shifts in SiO₂ between forms of opposite charge, which it made about 2.5 times too large.", "known_error": "In our tests in r²SCAN, a cell about twice as large moved 35 shifts at 16 charged defects by a mean 0.02 eV (1.5% of their mean size) and at most 0.08, and 12 shifts at 6 neutral ones by a mean 0.04 eV (6%) and at most 0.15, at a deep defect in silicon. A cutoff of 600 eV with harder PAW files for the light elements moved 20 shifts by a mean 0.01 eV (0.7%). Like atoms' core levels in the perfect cells differ by up to 0.04 eV, and mostly by under 0.01, so a shift of under 0.1 eV means little. Searching 47 defects again, with three times the random moves, found a state that was over 0.1 eV lower at 5 of their 154 stable charges (3%), all in oxides.", "notes": ["Cu's own line isn't given, as this defect is the reference for Cu's other forms in this crystal.", "With one k-point, atoms that should be alike beside a deep defect in silicon can differ in their places and shifts, and the most shifted of them is the one given. This host's narrow gap probably gives it the same error.", "In our tests on a few gas molecules, the frozen core of this PAW file for Si made Si 2p shifts about 10% larger than all-electron ΔSCF's in PySCF with bonds to F or Cl, and about 20% with bonds to O."], "lines": [{"line": "Si 2p", "atom": "Si4", "which": "the Si whose bonds the defect changes most, or one of several such, which is on or near a site of its own, 2.5 Å from the nearest part of the defect", "neighbours_in_r²SCAN": "4 Ge at 2.40 to 2.44 Å and 1 Cu at 2.46 Å", "against": "the line of Si in the perfect crystal", "shift_eV": {"r²SCAN": 0.41, "HSE06": 0.41, "PBEsol": 0.37}, "agreement_between_methods": "The three methods agree on the sign. They span 0.04 eV, or 10% of their mean size.", "parts_in_r²SCAN_eV": {"initial_state": 0.43, "screening": -0.02}, "alignment_and_images_included_in_r²SCAN_eV": 0.22, "reference_sites_in_r²SCAN": [{"neighbours": "4 Ge at 2.40 Å", "Bader_charge_e": 0.35}]}, {"line": "Ge 2p", "atom": "Ge6", "which": "the Ge whose bonds the defect changes most, or one of several such, which is on or near a site of its own, 2.8 Å from the nearest part of the defect", "neighbours_in_r²SCAN": "4 Si at 2.40 to 2.44 Å and 1 Cu at 2.80 Å", "against": "the line of Ge in the perfect crystal", "shift_eV": {"r²SCAN": 0.36, "HSE06": 0.37, "PBEsol": 0.33}, "agreement_between_methods": "The three methods agree on the sign. They span 0.04 eV, or 11% of their mean size.", "parts_in_r²SCAN_eV": {"initial_state": 0.38, "screening": -0.02}, "alignment_and_images_included_in_r²SCAN_eV": 0.21, "reference_sites_in_r²SCAN": [{"neighbours": "4 Si at 2.40 Å", "Bader_charge_e": -0.35}]}], "structure_in_r²SCAN": {"shape": "One Cu lies between the sites, with 4 Si at 2.45 to 2.46 Å and 6 Ge at 2.80 to 2.81 Å.", "largest_force_eV_per_Å": 0.02, "triplet_above_the_closed_shell_at_this_structure_and_k_point_eV": 0.8, "nearest_and_most_shifted_atoms": {"columns": "atom, x, y and z (Å from the defect's middle), and initial-state shift (eV; Ge 2p and Si 2p) from its own site in the perfect crystal, or for one of the defect's own atoms from its reference. The initial-state shifts of Ge are rough here, with the d shell frozen, which has moved them by up to 0.6 eV, or more than their size", "rows": ["Cu1 0.000 0.000 0.000 –", "Si2 1.415 -1.416 1.415 +0.43", "Si3 -1.427 -1.411 -1.427 +0.43", "Si4 1.411 1.427 -1.428 +0.43", "Si5 -1.428 1.428 1.411 +0.43", "Ge6 -0.006 0.006 2.795 +0.42", "Ge7 2.795 0.006 -0.007 +0.42", "Ge8 -0.006 -2.796 -0.006 +0.42", "Ge9 -0.009 2.810 -0.009 +0.42", "Ge10 -2.810 0.008 -0.008 +0.42", "Ge11 -0.008 0.008 -2.811 +0.42", "Si12 4.160 1.406 1.391 +0.25", "Si13 1.391 1.406 4.160 +0.25", "Si14 -1.406 -1.391 4.160 +0.25", "Si15 4.160 -1.391 -1.406 +0.25", "Si16 -1.406 -4.160 1.391 +0.25"]}, "primitive_cell_Å": ["2.7734 -2.7734 0.0000", "-2.7734 0.0000 -2.7734", "2.7734 2.7734 0.0000"], "supercell_matrix": [[3, 6, 3], [3, 0, 3], [3, 0, -3]], "nearest_image_Å": 16.6}, "run_times": ["r²SCAN relaxation in VASP, with core levels and a triplet's single point (217 atoms): 2,135 s on 16 vCPUs (AMD EPYC).", "r²SCAN relaxation of the perfect cell in VASP, with core levels (216 atoms): 697 s on 16 vCPUs (AMD EPYC).", "r²SCAN single point in VASP, and its Bader charges in critic2, 2 runs (216 to 217 atoms): 859 to 1,981 s each on 16 vCPUs (AMD EPYC).", "r²SCAN single points without a core hole and with each, in VASP, from a semilocal warm-up, 4 runs (216 to 217 atoms): 925 to 1,489 s each on 16 vCPUs (AMD EPYC, Intel Xeon).", "HSE06 single point without a core hole, in VASP, from a semilocal warm-up, 4 runs (216 to 217 atoms): 1,631 to 3,300 s each on 16 vCPUs (AMD EPYC, Intel Xeon).", "HSE06 single point with a core hole, in VASP, from a semilocal warm-up, 4 runs (216 to 217 atoms): 1,538 to 3,701 s each on 16 vCPUs (AMD EPYC).", "PBEsol single points without a core hole and with each, in VASP, from a semilocal warm-up, 4 runs (216 to 217 atoms): 280 to 1,011 s each on 16 vCPUs (AMD EPYC, Intel Xeon).", "PBEsol single point without a core hole, in VASP, from a semilocal warm-up (216 atoms): 227 s on 16 vCPUs (Intel Xeon)."]}